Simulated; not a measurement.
{"formula": "C7H7LiO4", "space_group": "P2_1/c", "property": "point defect", "of": {"defect": "S on O's site", "site": ["O", "4e", 0.2353, 0.0538, 0.2519]}, "method": {"name": "r²SCAN+rVV10 supercell at one k-point, searched from several starting structures in PBEsol, relaxed in VASP, given its energies by single points in our DFT code, corrected for its size, and set against HSE06's band edges", "program": "VASP 6.6.1 for the supercells' structures, with our DFT code for their energies, our DFT code for the band edges and the permittivity, and pydefect 0.10.1 for the correction", "known_error": "This sort of defect wasn't checked systematically, but donors' levels deeper than 0.1 eV were 0.4 eV from measured ones on average, and anion vacancies' 0.6 eV; formation energies were 0.5 eV off for Schottky and Frenkel pairs, nearly all in halides, and a like calculation of neutral oxygen vacancies was 0.8 eV off. All those tests but the oxygen vacancies' had VASP's energies for the supercells, and not our DFT code's. The cells weren't relaxed again in our DFT code, which would usually change the energies only slightly."}, "notes": ["Charges from +2 to −2 were calculated, in a supercell of 152 atoms whose images lie 9.3 Å apart. There, at one mean-value k-point, away from Γ, VASP relaxed 19 defect structures with PBEsol, and then, with r²SCAN+rVV10, the best at each charge that the defect held. A relaxation stops, often at its first step in the second functional, once it is predicted to gain under 4 meV more in the first or 8 meV in the second, and that gain is counted. One that runs out of steps may have up to 50 meV left. The size correction (after Kumagai and Oba) uses a static permittivity of 3.3 to 4.3 by axis. Of three sites it is on the one that is lowest at a charge of 0, by 0.54 and 0.85 eV in PBEsol. Its other charges were started only there, and on another site its levels may differ. Of the four sites that O has, only three were calculated.", "The remaining notes are on the crystal's structure and ground state.", "The gap in r²SCAN+rVV10 is typically 20 to 30% too narrow, by our tests."], "caution": "Some of these results are doubtful; see the notes after them.", "structure": {"cell": {"a": 12.871, "b": 4.673, "c": 12.708, "beta": 109.86}, "sites": [["Li", "4e", 0.0037, 0.0501, 0.3523], ["H", "4e", 0.0959, -0.0215, 0.8491], ["H", "4e", 0.142, 0.2192, 0.7897], ["H", "4e", 0.1816, 0.6048, 0.7142], ["H", "4e", 0.2864, 0.5833, 0.4201], ["H", "4e", 0.3888, 0.0628, 0.7808], ["H", "4e", 0.4401, 0.2303, 0.4696], ["H", "4e", 0.488, -0.034, 0.6497], ["C", "4e", 0.1549, 0.7183, 0.5386], ["C", "4e", 0.2509, 0.5212, 0.5711], ["C", "4e", 0.2837, 0.118, 0.1757], ["C", "4e", 0.309, 0.0347, 0.9982], ["C", "4e", 0.3673, 0.177, 0.7019], ["C", "4e", 0.3949, 0.2298, 0.0261], ["C", "4e", 0.4224, 0.1235, 0.6274], ["O", "4e", 0.0737, 0.1379, 0.7946], ["O", "4e", 0.1136, 0.7035, 0.938], ["O", "4e", 0.1165, 0.7061, 0.1145], ["O", "4e", 0.2353, 0.0538, 0.2519]], "relaxed_in": "r²SCAN+rVV10", "starting_structure": "a measured one from the Crystallography Open Database"}, "values": {"host_band_gap_eV": 4.26, "stable_charges": [0], "further_charges_may_be_stable": true, "transition_levels": [], "formation_energy_with_fermi_level_at_valence_band_top_eV": {"+1": 0.5, "0": 0.36}, "formation_energy_with_fermi_level_in_mid_gap_eV": 0.36, "growth_for_these_energies": {"chemical_potentials_from_elements_at_0_K_eV": {"S": -0.26, "O": -2.56}, "in_equilibrium_with": ["the phases into which the crystal would decompose, in its place", "elemental C", "solid CH₄ from the Materials Project", "solid H₂O from the Materials Project", "solid Li₂CO₃ from the Materials Project", "solid Li₂S·5H₂O (structure by analogy)"]}}, "ground_state": {"method": "r²SCAN+rVV10", "program": "our DFT code", "energy_above_hull_meV_per_atom": 133, "magnetic_order": "none"}, "notes_on_the_results": {"notes": ["Aligned by the mean electrostatic potential, HSE06's valence-band top lies 0.41 eV below r²SCAN+rVV10's, and its conduction-band bottom 0.40 eV above r²SCAN+rVV10's, whose gap is 3.45 eV with the supercell's settings. Unless it is said below, a deep level stays put while those edges move, so its depth changes by that edge's shift.", "The formation energies and levels are from single points in our DFT code with r²SCAN+rVV10, at the same k-point, on the structures that VASP relaxed: the perfect cell's and the defect's at charges of +1, 0, −1 and −2. The elements' energies are our DFT code's too, as the chemical potentials are. The structures, the spins, the orbitals that decide which states count and the relaxation that follows a capture are VASP's. So are r²SCAN's own gap and band edges above.", "No positive state was found to be stable in the gap (though the crossing (+1/0) lies only 0.15 eV inside the valence band).", "At a charge of 0, it has 1 H at 1.46 Å and 1 C at 1.76 Å, where O had 1 H at 1.01 Å and 1 C at 1.35 Å, and lies 0.5 Å off the site. At a charge of −1, with one unpaired electron and 50% of the atoms' spin on four C, it has 1 C at 1.75 Å and 2 H at 1.76 to 2.05 Å, where O had 2 H at 1.01 to 1.79 Å and 1 C at 1.35 Å, and lies 0.5 Å off the site.", "By these energies the crystal can't form from H₂ and O₂ at 1000 K and 1 bar (−0.71 eV for H and −1.10 eV for O), so, of the growths that its competing phases allow, the one that needs the least of those gases is taken, whether or not it is the best. These energies put the crystal 133 meV per atom above its competing phases of other formulas, so it is taken as level with them, which narrows the chemical potentials' range or fixes them.", "The following capture's numbers are only for information, and aren't settled, since the energy of one of its two charges isn't. At a charge of −1 the defect can capture a hole from the valence-band top, which frees 4.08 eV. The atoms then move, by 2.1 amu^½ Å in mass-weighted distance, and give 0.34 eV to phonons, so the emission peaks at 3.74 eV. Of that relaxation, 0.15 eV is the correction for the cell's size, mostly for the ions' polarisation beyond it. The motion and its forces are only those within the cell. By the forces that set off that motion, the phonons' mean energy is 150 meV, and so the Huang–Rhys factor is 2.3. That makes the band 0.54 eV wide at half its height in the cold, and 0.54 eV at 300 K. The two states' parabolas cross 10.1 eV up, which is the classical barrier to capture without light. Any error in HSE06's gap passes into these energies.", "At a charge of −1, but for the move of the conduction-band bottom to HSE06's, electrons are bound hardly more deeply than in the perfect crystal, if at all, and may lie on the host. So that charge isn't counted. Whether a charge more negative than 0 is stable isn't known, since that turns on an energy that this method can't give.", "These numbers aren't settled, and are only for information. With the Fermi level at the valence-band top, the formation energy came out at 4.44 eV at a charge of −1 and 10.11 eV at −2. Counted from the valence-band top, the runs put the level (0/−1) at 4.08 eV.", "No growth is in equilibrium with so unstable a crystal. Its own atoms' chemical potentials are on average 0.13 eV higher than those that are used, and one element's may be many times that, which would shift the formation energies, but not the levels.", "At a charge of +1, where it isn't stable, the last carriers may be the band's own, which only so small a cell holds near the defect. An electron that might trap itself beside it wasn't sought. Only the nearest neighbours are listed, so longer bonds may be left out. HSE06 often makes so wide a gap too narrow, by a few tenths of an eV or, in the widest, by over 2 eV, so levels may lie further from one edge or both than is given, and one just inside the true gap may be missed. The edges' error also passes into the formation energies of charged states, and of those with a shallow or localised carrier."]}, "run_times": {"this_property": ["Our DFT code, r²SCAN single point, 2 runs (76 atoms): 10 s (16 k-points) and 19 s (60 k-points) on 16 vCPUs (AMD EPYC).", "Our DFT code, r²SCAN single point with band energies, 3 runs (76 atoms): from 11 s (16 k-points, bands at 5 k-points) to 23 s (16 k-points, bands at 55 k-points) on 16 vCPUs (AMD EPYC), summing to 52 s.", "Our DFT code, HSE06 single point (76 atoms, 12 k-points): 2.0 min on 32 vCPUs (AMD EPYC).", "Our DFT code, r²SCAN DFPT Γ-point phonons, permittivity and Born charges with their ground state (76 atoms, 16 k-points, further k-points of its own for the field's response): 4.2 min on 16 vCPUs (AMD EPYC).", "pydefect, finite-size charge corrections, 18 runs: 2 to 11 s each on 4 vCPUs, summing to 71 s.", "Our DFT code, r²SCAN+rVV10 single point, 5 runs (152 atoms, 1 k-point): from 26 s to 2.6 min (spin-polarised, charged cell) on 4 vCPUs (Intel Xeon), summing to 6.3 min.", "Our DFT code, r²SCAN+rVV10 single point with band energies (76 atoms, 36 k-points, bands at 4 k-points): 1.7 min on 4 vCPUs (Intel Xeon).", "Its runs, timed or not, include those on the perfect crystal, and any on an element, but not those behind its hull of competing phases."]}}